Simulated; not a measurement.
{"formula": "GdCo3Ga2", "space_group": "P6/mmm", "property": "relaxed structure and formation energy", "method": {"name": "r²SCAN", "program": "dft", "known_error": "On magnetic metals in our tests, it missed measured formation enthalpies by 0.08 eV per atom and volumes by 2% on average. Its competing phases and elements may have used any of our builds. Put on one zero, their energies agreed within 0.13 meV per atom in nine of ten, but about one magnetic run in fifty ended in another state."}, "notes": ["A learned potential took the relaxation's first steps, and DFT finished it. No distortion of lower symmetry was looked for, except any that an order of spins or orbitals brings, so the crystal may be unstable against one.", "The hull is built from a list of measured and predicted phases of these elements, in the same method. Most of those were relaxed by a learned potential and then loosely by DFT, which in a few left the potential's cell as it was.", "In our tests the cohesive energies of 22 transition metals missed by 0.4 eV per atom on average, and a compound carries its elements' errors in proportion.", "The states at the Fermi level are averaged over about 0.1 eV.", "A label such as Gd1 counts that element's sites, in the structure's order.", "r²SCAN puts the magnetic metals Cr, Fe and Co too low in energy beside many of their compounds, so one that has been made can seem unstable, most of all where that element is among its competing phases. In our tests, the formation energies of CoSb, Co₂P, Zr₂Co, HfCo₂, FeGe, FeSi and Cr₃Si lay about 0.1 to 0.2 eV per atom above measured ones, but those of Pt's alloys with Cr or Fe (CrPt₃, FePt, FePt₃ and Fe₃Pt) lay about as far below.", "A non-collinear magnetic order, of which none was calculated, may be lower.", "r²SCAN can give a metal moments that are too large, or that the real one lacks, and can choose the wrong order."], "caution": "Some of these results are doubtful; see the notes after them.", "structure": {"cell": {"a": 8.815, "c": 4}, "sites": [["Gd", "1a", 0, 0, 0], ["Gd", "2d", "1/3", "2/3", 0.5], ["Co", "3f", 0.5, 0, 0], ["Co", "6l", 0.1849, 0.3698, 0], ["Ga", "6k", 0.3077, 0, 0.5]], "relaxed_in": "r²SCAN", "before_relaxation": {"source": "a calculated one from the Open Quantum Materials Database", "space_group": "P6/mmm", "cell": {"a": 8.975, "c": 3.846}, "sites": [["Gd", "1a", 0, 0, 0], ["Gd", "2d", "1/3", "2/3", 0.5], ["Co", "3f", 0.5, 0, 0], ["Co", "6l", 0.1828, 0.3656, 0], ["Ga", "6k", 0.3164, 0, 0.5]]}}, "values": {"formation_energy_eV_per_atom": -0.29, "energy_above_hull_meV_per_atom": 81, "cohesive_energy_eV_per_atom": 4.27, "band_gap_eV": 0.0, "states_at_fermi_level_per_eV_per_atom": 0.66, "unenhanced_sommerfeld_coefficient_mJ_per_K2_per_mol_of_atoms": 1.54, "density_g_per_cm3": 8.76, "volume_Å3_per_atom": 14.95, "magnetic_order": "ferrimagnetic", "kind_of_order_is_decided_in_this_method": false, "net_moment_μB_per_formula_unit": 3.93, "dimensions_of_bonding": 3, "is_polar": false, "nearest_neighbours_Å": {"Co–Co": 2.42, "Co–Ga": 2.46, "Gd–Co": 2.82}, "neighbours": {"Gd1": "6 Co at 2.82 Å and 12 Ga at 3.37 Å", "Gd2": "12 Co (6 at 3.02 and 6 at 3.24 Å) and 6 Ga at 3.06 Å", "Co1": "4 Co at 2.42 Å, 4 Ga at 2.62 Å and 4 Gd at 3.24 Å", "Co2": "4 Co (2 at 2.42 and 2 at 2.82 Å), 4 Ga at 2.46 Å and 3 Gd (1 at 2.82 and 2 at 3.02 Å)", "Ga": "6 Co (4 at 2.46 and 2 at 2.62 Å), 2 Ga at 2.71 Å and 4 Gd (2 at 3.06 and 2 at 3.37 Å)"}, "shortest_distances_of_other_pairs_Å": {"Gd–Gd": 4.0}, "lowest_mixture_of_other_formulas": [{"formula": "GdGa2", "space_group": "P6/mmm", "share_of_atoms": 0.5, "formation_energy_eV_per_atom": -0.743, "structure_is_from": "the Materials Project"}, {"formula": "Co", "share_of_atoms": 0.5}], "energy_above_that_mixture_meV_per_atom": 81}, "notes_on_the_results": {"notes": ["The formation energy is relative to ferromagnetic hcp Gd, ferromagnetic fcc Co (lower in r²SCAN than its usual form) and α-Ga.", "Another structure of this formula, one built by analogy with a form of TbCo₃Ga₂, in space group P-62m, lies 17 meV per atom below the crystal. That structure has a formation energy of −0.307 eV per atom and 15.2 Å³ per atom, and is listed with 18 atoms in its primitive cell. On its own mesh of k-points, that structure's gap is zero in r²SCAN.", "The relaxed crystal is itself among the listed phases, one built by analogy with a form of TbCo₃Ga₂.", "The magnetic order is undecided, since the lowest states are too close to rank with confidence."]}, "run_times": {"relaxation_and_ground_state": ["r²SCAN single point, 2 runs (18 atoms, spin-polarised): 18 s (54 k-points) and 60 s (468 k-points) on 4 vCPUs (AMD EPYC 9R45).", "r²SCAN relaxation (18 atoms, 250 k-points, spin-polarised, 7 steps): 36 s on 16 vCPUs (AMD EPYC).", "r²SCAN single point, 16 runs (18 atoms, spin-polarised, light settings): from 30 s to 68 s (both of those: 144 k-points) on 4 vCPUs (AMD EPYC), summing to 12 min.", "r²SCAN single point, 49 runs (spin-polarised): from 14 s (18 atoms, 144 k-points, light settings) to 67 s (36 atoms, 252 k-points) on 16 vCPUs (AMD EPYC), summing to 23 min.", "r²SCAN relaxation, 3 runs (spin-polarised): from 42 s (18 atoms, 250 k-points, 7 steps) to 73 s (18 atoms, 250 k-points, 6 steps) on 16 vCPUs (AMD EPYC), summing to 3.0 min.", "r²SCAN single point with band energies (18 atoms, 504 k-points, bands at 108 k-points, spin-polarised): 55 s on 16 vCPUs (AMD EPYC).", "Together these used 8.3 vCPU-hours."]}}